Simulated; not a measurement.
{"film": "amorphous In–Zn oxide (In:Zn = 1:1)", "defect": "one H in an oxygen vacancy", "method": "Plane-wave PAW DFT in VASP 6.6.1, with the potentials In_d, Ga_d_GW, Zn, O and H, at 450 eV, in a periodic amorphous cell of about 72 metal atoms, made self-consistent at the one k-point (¼, ¼, ¼). Each run begins with a rough one in PBEsol, which in a charged cell gives a BRMIX warning, as it starts from neutral atoms. Every run is a single point at a structure that r²SCAN relaxed in our DFT code, in a cell that a learned potential had quenched. A defect's structure is a minimum from a search about one site. It needn't be the lowest there, nor its charge the stable one. The cell has one defect for about 100 O, and a uniform background cancels any charge. Its O are matched to the perfect film's by the least movement, which also names any vacant site, and a distance from the defect is from the nearest of that site and its H. r²SCAN and LAK are meta-GGAs, and HSE06 is a screened hybrid. A shift is a core electron's binding energy, as XPS sees it, less its element's mean in the perfect cell. An initial-state shift has no hole, and is that of the depth of r²SCAN's 1s level, for the metals too. A shift with the hole comes from the cost in total energy of taking an electron from one atom's O 1s, In 3d, Ga 2p or Zn 2p shell and out of the cell, while the valence electrons relax, without spin, and the atoms and the other core electrons are held. That cost less the 1s level's depth is set against its mean over eight O, or two atoms of that metal, drawn at random from the perfect cell, and the difference is added to the initial-state shift. A defect's cell is aligned with the perfect one on the levels of the half of the atoms that lie furthest from the defect. The atoms described are any hydroxyl's O, the nearest metal to any H on metal and, where electrons are trapped, the nearby metal or pair of metals whose spheres gain most s electrons in r²SCAN. Beside an H, those must also match the metals that hold the electrons in our DFT code. If that leaves no O or no metal, the most changed one is added, which is that within 4 Å whose 1s level the defect moves most, up or down. In, Ga and Zn count as bonded to O within 2.65, 2.35 and 2.5 Å, and to H within 2.45, 2.2 and 2.25, and H to O within 1.3.", "film's_making": "The film is modelled by 7 cubic, periodic and stoichiometric cells of 162 atoms, with no surface and no hydrogen of their own. A learned potential cooled each from a melt, at 10 K/ps from 1,900 to 700 K, at no pressure. 5 more of this film's cells were dropped for beginning to crystallise. r²SCAN relaxed the cells to zero pressure, though a cube keeps a shear stress of about 1 GPa, and aged them: it put a vacancy (neutral, and +2) or a proton at each O, or a hydride beside each metal atom, relaxed, undid that and relaxed again, and kept any form that was over 0.04 eV lower with no O–O or metal–metal bond. A wider search can still find lower ones. A sputtered or ALD film isn't made so, and its structure may differ.", "known_errors": "An initial-state shift can have the wrong sign beside a defect: in our first 450 or so defects, r²SCAN's hole added 0.4 to 1.0 eV at a hydroxyl, and took 0.3 to 1.0 eV from a metal with trapped electrons, 0.2 ± 0.1 from a hydride's metal and 0.1 ± 0.2 from an O beside a vacancy. Beside a charged defect that was alone, with no free carriers, the shifts would be roughly 0.2 eV higher for each positive charge and lower for each negative one, which can be 100% of them, and that isn't added. The few drawn atoms leave the zero of the shifts with a hole unsure by about 0.04 eV, or 8% of a shift of 0.5 eV. In five defects' cells, a cutoff of 600 eV or four k-points moved r²SCAN's shifts by at most 0.01 eV, or 2% of their mean size. Between gases, such shifts were within about 5% of those of PySCF with all electrons, though each metal had only two or three gases. No larger cell was tried, and no second code has repeated a film.", "lab_check": "Against hydroxyls' measured O 1s shifts in eight crystalline hydroxides and oxyhydroxides, r²SCAN's were 14% (0.16 eV) off on average, mostly too small, which passes our bar of 25%. LAK's and HSE06's were 12% off. In amorphous InGaZnO₄, ZnGa₂O₄ and ZnAl₂O₄, seven separations of O 1s from a metal's line, less the same in that metal's own oxide, were 92% (0.23 eV) off in r²SCAN, which misses that bar, though the sources themselves scatter by 0.1 to 0.3 eV. The shifts of metal–metal bonds in GaSe and InSe had the right sign and were 33% too small, but are too few for a test. No shift at a vacancy or a hydride was checked.", "series": "XPS shifts: single H atoms in oxygen vacancies in amorphous In–Zn oxide (In:Zn = 1:1)", "cell": {"name": "cell 2, site 75", "atoms_with_no_defect": "In36 Zn36 O90", "side_Å": 12.77, "film's_density_g/cm³": 6.32}, "charge": "+1", "hydrogen_is": "H on metal", "metals_about_the_vacant_site_in_the_perfect_film": "In3Zn", "atoms_within_4_Å_of_the_defect_or_described_below,_by_their_numbers_in_this_cell,_xyz_in_Å": "the vacant site: 0.41 -0.06 0.17; H 161: 0.00 0.00 0.00; Zn 64: 0.16 1.16 -1.22; In 20: -1.59 0.02 1.18; In 14: 1.61 -2.27 -0.32; In 7: 2.80 1.06 0.67; Zn 58: 1.45 -1.06 2.51; O 77: 2.11 1.61 -1.20; O 155: 2.94 -1.03 0.82; O 112: -2.69 0.36 -0.78; O 156: -0.65 1.93 2.08; O 104: 0.74 -2.64 1.55; O 158: 2.01 -1.24 -2.15; O 90: -0.34 -2.79 -1.24; O 91: -0.75 2.81 -1.01; O 159: 2.09 0.85 2.62; O 109: -0.51 -0.79 3.13; O 86: 0.36 1.10 -3.14; Zn 55: 0.31 -1.64 -2.92; O 82: -2.46 -1.98 1.34; Zn 45: -0.80 3.34 0.85; In 17: -2.82 -1.17 -2.24; Zn 41: 2.40 0.72 -2.98; O 89: -3.38 0.87 1.91; Zn 61: -2.56 2.63 -1.57", "atoms": [{"line": "O 1s of atom 77", "is": "the most changed O within 4 Å", "neighbours_(and_how_many_O_each_metal_has)": "Zn at 2.00 Å (3 O), Zn at 2.02 Å (5 O), In at 2.06 Å (5 O), In at 2.14 Å (5 O)", "from_the_defect_Å": 2.75, "in_the_perfect_film": "Zn at 1.98 Å (5 O), Zn at 2.05 Å (4 O), In at 2.08 Å (6 O), In at 2.11 Å (5 O)", "moved_from_there_Å": 0.16, "initial-state_shift_in_r²SCAN_eV": 0.15, "of_which_the_change_from_the_perfect_film_eV": 0.36, "shift_with_the_hole_eV": {"r²SCAN": 0.32, "LAK": 0.31, "HSE06": 0.31}}, {"line": "Zn 2p of atom 64", "is": "the nearest metal to an H on metal", "neighbours": "O at 1.90, 1.94 and 2.00 Å; H at 1.69 Å; nearest metal Zn at 2.88 Å", "from_the_defect_Å": 1.69, "in_the_perfect_film": "O at 1.92, 1.93, 1.93 and 2.05 Å; nearest metal Zn at 2.86 Å", "moved_from_there_Å": 0.09, "initial-state_shift_in_r²SCAN_eV": 0.62, "of_which_the_change_from_the_perfect_film_eV": 0.82, "shift_with_the_hole_eV": {"r²SCAN": 0.3, "LAK": 0.27, "HSE06": 0.28}}], "other_atoms_within_4_Å": {"columns": "the atom (and its neighbours), its distance from the defect in Å, its initial-state shift in r²SCAN, and the change in that from the perfect film, in eV", "rows": ["In 20 (5 O and 1 H, was 6 O) 1.98 0.54 0.43", "In 14 (5 O, was 6 O) 2.56 0.05 0.26", "In 7 (5 O, was 6 O) 2.69 -0.15 0.07", "Zn 58 (5 O) 2.75 -0.21 0.16", "O 155 (In3Zn) 2.79 -0.16 0.32", "O 112 (In3Zn) 2.82 -0.11 0.05", "O 156 (InZn3) 2.91 0.38 0.14", "O 104 (In2Zn2) 2.94 -0.16 0.11", "O 158 (InZn3) 3.05 0.37 0.14", "O 90 (In3Zn) 3.07 0.20 0.07", "O 91 (InZn3) 3.08 -0.28 -0.03", "O 159 (In2Zn2) 3.11 0.18 0.22", "O 109 (In3Zn) 3.18 0.02 0.13", "O 86 (Zn4) 3.35 -0.18 0.10", "Zn 55 (4 O) 3.37 0.32 -0.02", "O 82 (In4) 3.43 0.09 0.16", "Zn 45 (4 O) 3.54 0.31 -0.03", "In 17 (5 O) 3.78 0.41 0.03", "Zn 41 (5 O) 3.81 0.18 0.16", "O 89 (In2Zn2) 3.98 -0.12 0.02", "Zn 61 (5 O) 3.99 -0.28 -0.03"]}, "initial-state_shifts_in_r²SCAN_of_the_cell's_89_O": {"mean_change_from_the_perfect_film_of_the_13_within_4_Å_eV": 0.14, "greatest_eV": {"here": 0.68, "at_the_same_sites_in_the_perfect_film": 0.64}, "number_over_+0.8_eV": {"here": 0, "at_the_same_sites_in_the_perfect_film": 0}}, "rough_addition_to_the_shifts_beside_the_defect_if_it_were_alone,_with_no_background_or_free_carriers,_as_a_point_charge_in_the_film's_calculated_static_permittivity_eV": 0.18, "mean_seconds_for_one_hole_on_16_vCPUs,_with_the_last_two_starting_from_r²SCAN's_orbitals": {"the start in PBEsol": 348, "r²SCAN": 538, "LAK": 482, "HSE06": 2523}, "run_times": ["r²SCAN ground state, with core levels and field gradients, in VASP, 2 runs (162 atoms): 408 to 1,083 s each on 16 vCPUs (AMD EPYC).", "single points with a core hole in r²SCAN, then LAK, then HSE06, in VASP, 2 runs (162 atoms): 3,823 to 3,962 s each on 16 vCPUs (AMD EPYC).", "LAK ground state, with core levels and field gradients, in VASP (162 atoms): 589 s on 16 vCPUs (Intel Xeon).", "HSE06 ground state, with core levels and field gradients, in VASP (162 atoms): 1,922 s on 16 vCPUs (AMD EPYC)."]}